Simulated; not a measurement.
{"formula": "LiU3O8", "space_group": "Amm2", "property": "electric field gradients and quadrupole couplings", "method": {"name": "r²SCAN+U (U = 1 eV on uranium)", "program": "dft", "known_error": "In our tests on 74 crystals, none a known magnet or with a U, 83 quadrupole couplings lay typically 10% from the measured ones, but small ones can be far off, and in four salts with nearly degenerate d orbitals Fe's Mössbauer splittings were mostly 1.6 to 3 times too large."}, "notes": ["The gradients are for atoms at rest. Vzz is the tensor's principal value of largest size. A coupling is the size of eQVzz/h, for the isotope's tabulated quadrupole moment Q (Stone, IAEA, INDC(NDS)-0833, 2021). A site's number counts its element's sites in the structure's order.", "Spin–orbit coupling is left out, which can move the gradients at and beside U. In our tests it moved some heavy elements' by next to nothing, and Bi's in Bi₂Se₃ by over half.", "The gradients are those of the magnetic state, whose order, uneven filling of the orbitals or slight distortion can give a site a gradient or an asymmetry that the structure's symmetry forbids. Where it makes a site's atoms differ, the largest is given. An NQR line leaves out the hyperfine field of that order, which would split it.", "The remaining notes are on the crystal's structure and ground state.", "The ground state's moments on uranium are the spins alone, without the orbital moments that spin–orbit coupling brings. The real moments on uranium, and their order, may be quite different, or they may vanish.", "In our tests on UO₂, CeO₂ and CeF₃, the gap in r²SCAN+U was about 1 to 3 eV too narrow (against the measured gaps in Chen and Kaltsoyannis, J. Phys. Chem. C 126, 11426, 2022; Lukens et al., Chemical Science, 2023; and Itoh et al., Journal of Luminescence, 2009).", "With spin–orbit coupling a gap in r²SCAN+U is usually too narrow, so it needn't be nearer the real one than the gap without.", "r²SCAN+U can choose the wrong magnetic order, or give one to a crystal that really has none."], "caution": "Some of these results are doubtful; see the notes after them.", "values": {"sites": {"Li": {"Vzz_1e21_V_per_m2": -0.055, "asymmetry": 0.09, "Vzz_axis": "along b", "isotope": "7Li", "quadrupole_coupling_size_MHz": 0.053, "highest_NQR_line_MHz": 0.027}, "U1": {"Vzz_1e21_V_per_m2": null}, "U2": {"Vzz_1e21_V_per_m2": null}, "O1": {"Vzz_1e21_V_per_m2": -2.23, "asymmetry": 0.54, "isotope": "17O", "quadrupole_coupling_size_MHz": 1.38, "highest_NQR_line_MHz": 0.394}, "O2": {"Vzz_1e21_V_per_m2": 0.99, "asymmetry": 0.32, "isotope": "17O", "quadrupole_coupling_size_MHz": 0.611, "highest_NQR_line_MHz": 0.18}, "O3": {"Vzz_1e21_V_per_m2": 2.09, "asymmetry": 0.88, "isotope": "17O", "quadrupole_coupling_size_MHz": 1.29, "highest_NQR_line_MHz": 0.349}, "O4": {"Vzz_1e21_V_per_m2": -1.38, "asymmetry": 0.39, "isotope": "17O", "quadrupole_coupling_size_MHz": 0.852, "highest_NQR_line_MHz": 0.249}, "O5": {"Vzz_1e21_V_per_m2": -1.46, "asymmetry": 0.16, "isotope": "17O", "quadrupole_coupling_size_MHz": 0.904, "highest_NQR_line_MHz": 0.27}}}, "structure": {"cell": {"a": 4.208, "b": 11.951, "c": 6.843}, "sites": [["Li", "2a", 0, 0, 0], ["U", "2b", 0.5, 0, 0.3531], ["U", "4e", 0.5, 0.1786, 0.8751], ["O", "2a", 0, 0, 0.3031], ["O", "2b", 0.5, 0, 0.961], ["O", "4d", 0, 0.1587, 0.888], ["O", "4e", 0.5, 0.1261, 0.5761], ["O", "4e", 0.5, 0.1673, 0.2026]], "relaxed_in": "r²SCAN+U (U = 1 eV on uranium)", "starting_structure": "a calculated one from the Materials Project"}, "ground_state": {"method": "r²SCAN+U", "program": "dft", "energy_above_hull_meV_per_atom": 2, "magnetic_order": "antiferromagnetic"}, "notes_on_the_results": {"notes": ["In 10²¹ V/m², Vzz comes out as +36.3 (asymmetry 0.88) at U1 and +41.1 (asymmetry 0.97) at U2. That isn't given as a value, since the f shell may be partly filled, and this calculation can't be relied on for which of its orbitals are filled.", "Where the asymmetry is near 1, Vzz's sign and axis say little.", "The remaining notes are on the crystal's structure and ground state.", "The electrons with a U may settle in several states, and this is the lowest that a search found in this cell."]}, "run_times": {"this_property": ["r²SCAN+U single point with electric field gradients (24 atoms, 144 k-points, spin-polarised): 52 s on 16 vCPUs (Intel Xeon)."]}}